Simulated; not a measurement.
{"formula": "FeGaIrO6", "space_group": "P-31c", "property": "band gap", "method": {"name": "HSE06, without phonons or spin–orbit coupling", "program": "dft", "known_error": "In our tests on 44 magnetic insulators of 3d metals, HSE06 missed the measured gap, mostly an edge of absorption, by 0.7 eV on average, and was usually too wide."}, "notes": ["Whether the gap is direct is judged in the zone of the magnetic cell, which is twice as large as the crystal's primitive cell and folds its bands.", "HSE06 with spin–orbit coupling isn't set up here for magnets.", "Spin–orbit coupling, which is left out, may change this gap.", "An atomic sphere holds only a third to three quarters of a 4d or 5d ion's spin.", "The remaining notes are on the crystal's structure and ground state.", "A non-collinear magnetic order, of which none was calculated, may be lower.", "The ground state's band edges weren't searched for again with spin–orbit coupling, so its gap with that may be too wide. The ground state's two gaps alone don't show whether spin–orbit coupling has inverted the bands.", "The magnetic orders were compared without spin–orbit coupling, which is strong on Ir, and can change which is lowest.", "r²SCAN+U can choose the wrong magnetic order, or give one to a crystal that really has none."], "caution": "Some of these results are doubtful; see the notes after them.", "values": {"band_gap_eV": 1.24, "gap_type": "direct", "least_direct_gap_eV": 1.24, "band_gap_with_spin_orbit_eV": null, "sizes_of_the_largest_moments_within_atomic_spheres_μB": {"Fe": 4.07, "Ir": 1.12, "O": 0.22}}, "structure": {"cell": {"a": 4.989, "c": 8.651}, "sites": [["Fe", "2b", 0, 0, 0], ["Ga", "2c", "1/3", "2/3", 0.25], ["Ir", "2d", "2/3", "1/3", 0.25], ["O", "12i", 0.0059, 0.3459, 0.6292]], "relaxed_in": "r²SCAN+U (U = 2.5 eV on Fe)", "starting_structure": "a calculated one from the Alexandria database"}, "ground_state": {"method": "r²SCAN+U", "program": "dft", "energy_above_hull_meV_per_atom": 88, "band_gap_eV": 0.27, "band_gap_with_spin_orbit_eV": 0.17, "magnetic_order": "antiferromagnetic"}, "notes_on_the_results": {"notes": ["HSE06 can hold up moments and open a false gap in a compound of a 4d or 5d metal that is really a metal, as many ruthenates and molybdates are.", "The remaining notes are on the crystal's structure and ground state.", "In its magnetic order, a distortion strains the crystal by up to 0.3% and shifts atoms by up to 0.02 Å, which is averaged out in the structure that is given."]}, "run_times": {"this_property": ["HSE06 single point with band energies, 2 runs (36 atoms, 24 k-points, bands at 5 k-points, spin-polarised): 95 s to 1.8 min each on 16 vCPUs (AMD EPYC)."]}}